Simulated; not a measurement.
{"film": "amorphous InGaZnO₄ of low density (4.75 g/cm³)", "defect": "an oxygen vacancy", "method": "Plane-wave PAW DFT in VASP 6.6.1, with the potentials In_d, Ga_d_GW, Zn, O and H, at 450 eV, in a periodic amorphous cell of about 72 metal atoms, made self-consistent at the one k-point (¼, ¼, ¼). Each run begins with a rough one in PBEsol, which in a charged cell gives a BRMIX warning, as it starts from neutral atoms. Every run is a single point at a structure that r²SCAN relaxed in our DFT code, in a cell that a learned potential had quenched. A defect's structure is a minimum from a search about one site. It needn't be the lowest there, nor its charge the stable one. The cell has one defect for about 100 O, and a uniform background cancels any charge. Its O are matched to the perfect film's by the least movement, which also names any vacant site, and a distance from the defect is from the nearest of that site and its H. r²SCAN and LAK are meta-GGAs, and HSE06 is a screened hybrid. A shift is a core electron's binding energy, as XPS sees it, less its element's mean in the perfect cell. An initial-state shift has no hole, and is that of the depth of r²SCAN's 1s level, for the metals too. A shift with the hole comes from the cost in total energy of taking an electron from one atom's O 1s, In 3d, Ga 2p or Zn 2p shell and out of the cell, while the valence electrons relax, without spin, and the atoms and the other core electrons are held. That cost less the 1s level's depth is set against its mean over eight O, or two atoms of that metal, drawn at random from the perfect cell, and the difference is added to the initial-state shift. A defect's cell is aligned with the perfect one on the levels of the half of the atoms that lie furthest from the defect. The atoms described are any hydroxyl's O, the nearest metal to any H on metal and, where electrons are trapped, the nearby metal or pair of metals whose spheres gain most s electrons in r²SCAN. Beside an H, those must also match the metals that hold the electrons in our DFT code. If that leaves no O or no metal, the most changed one is added, which is that within 4 Å whose 1s level the defect moves most, up or down. In, Ga and Zn count as bonded to O within 2.65, 2.35 and 2.5 Å, and to H within 2.45, 2.2 and 2.25, and H to O within 1.3.", "film's_making": "The film is modelled by 8 cubic, periodic and stoichiometric cells of 168 atoms, with no surface and no hydrogen of their own. A learned potential cooled each from a melt, at 10 K/ps from 1,900 to 700 K, in a swollen box that it then released, which left it less dense, with wider voids. r²SCAN relaxed the cells to zero pressure, though a cube keeps a shear stress of about 1 GPa, and aged them: it put a vacancy (neutral, and +2) or a proton at each O, or a hydride beside each metal atom, relaxed, undid that and relaxed again, and kept any form that was over 0.04 eV lower with no O–O or metal–metal bond. A wider search can still find lower ones. A sputtered or ALD film isn't made so, and its structure may differ.", "known_errors": "An initial-state shift can have the wrong sign beside a defect: in our first 450 or so defects, r²SCAN's hole added 0.4 to 1.0 eV at a hydroxyl, and took 0.3 to 1.0 eV from a metal with trapped electrons, 0.2 ± 0.1 from a hydride's metal and 0.1 ± 0.2 from an O beside a vacancy. Beside a charged defect that was alone, with no free carriers, the shifts would be roughly 0.2 eV higher for each positive charge and lower for each negative one, which can be 100% of them, and that isn't added. The few drawn atoms leave the zero of the shifts with a hole unsure by about 0.04 eV, or 8% of a shift of 0.5 eV. In five defects' cells, a cutoff of 600 eV or four k-points moved r²SCAN's shifts by at most 0.01 eV, or 2% of their mean size. Between gases, such shifts were within about 5% of those of PySCF with all electrons, though each metal had only two or three gases. No larger cell was tried, and no second code has repeated a film.", "lab_check": "Against hydroxyls' measured O 1s shifts in eight crystalline hydroxides and oxyhydroxides, r²SCAN's were 14% (0.16 eV) off on average, mostly too small, which passes our bar of 25%. LAK's and HSE06's were 12% off. In amorphous InGaZnO₄, ZnGa₂O₄ and ZnAl₂O₄, seven separations of O 1s from a metal's line, less the same in that metal's own oxide, were 92% (0.23 eV) off in r²SCAN, which misses that bar, though the sources themselves scatter by 0.1 to 0.3 eV. The shifts of metal–metal bonds in GaSe and InSe had the right sign and were 33% too small, but are too few for a test. No shift at a vacancy or a hydride was checked.", "series": "XPS shifts: oxygen vacancies in amorphous InGaZnO₄ of low density (4.75 g/cm³)", "cell": {"name": "cell 2, site 107", "atoms_with_no_defect": "In24 Ga24 Zn24 O96", "side_Å": 13.91, "film's_density_g/cm³": 4.75}, "charge": "0", "metals_about_the_vacant_site_in_the_perfect_film": "InZn2", "atoms_within_4_Å_of_the_defect_or_described_below,_by_their_numbers_in_this_cell,_xyz_in_Å": "the vacant site: 0.00 0.00 0.00; In 7: -0.92 1.26 1.23; Zn 67: 1.58 1.22 0.86; Zn 64: -0.77 -2.44 0.06; O 111: 0.33 -2.28 1.62; O 112: -2.52 1.33 -0.16; O 140: 2.52 -1.55 -0.19; O 115: -2.18 -1.72 1.19; Ga 29: 2.07 -1.73 1.57; O 105: -0.94 0.09 3.10; Ga 33: -1.10 -1.64 2.67; O 150: 2.99 1.50 -0.31; O 136: 2.64 -0.01 2.11; O 84: 1.07 -1.15 -3.05; O 151: -1.07 -2.88 -1.67; Ga 44: 2.43 -1.75 -2.02", "about_this_form": ["The film doesn't go back once this defect is undone, so its changes include a lasting rearrangement."], "atoms": [{"line": "O 1s of atom 84", "is": "the most changed O within 4 Å", "neighbours_(and_how_many_O_each_metal_has)": "Ga at 1.81 Å (4 O), In at 2.04 Å (4 O), Zn at 2.40 Å (5 O)", "from_the_defect_Å": 3.43, "in_the_perfect_film": "Ga at 1.85 Å (4 O), Zn at 2.01 Å (3 O), In at 2.06 Å (4 O)", "moved_from_there_Å": 0.74, "initial-state_shift_in_r²SCAN_eV": -0.72, "of_which_the_change_from_the_perfect_film_eV": -0.62, "shift_with_the_hole_eV": {"r²SCAN": -0.8, "LAK": -0.8, "HSE06": -0.81}}, {"line": "In 3d of atom 7", "is": "a metal with a share of the trapped electrons", "neighbours": "O at 2.11, 2.13 and 2.21 Å; nearest metal Zn at 2.53 Å", "from_the_defect_Å": 1.99, "in_the_perfect_film": "O at 2.03, 2.07, 2.10, 2.22 and 2.23 Å; nearest metal Ga at 2.92 Å", "moved_from_there_Å": 0.81, "s_electrons_gained_in_r²SCAN": 0.14, "initial-state_shift_in_r²SCAN_eV": 0.04, "of_which_the_change_from_the_perfect_film_eV": 0.49, "shift_with_the_hole_eV": {"r²SCAN": -0.3, "LAK": -0.33, "HSE06": -0.33}}, {"line": "Zn 2p of atom 67", "is": "a metal with a share of the trapped electrons", "neighbours": "O at 1.85 and 2.05 Å; nearest metal In at 2.53 Å", "from_the_defect_Å": 2.18, "in_the_perfect_film": "O at 1.83, 1.85 and 2.01 Å; nearest metal Ga at 2.89 Å", "moved_from_there_Å": 2.0, "s_electrons_gained_in_r²SCAN": 0.08, "initial-state_shift_in_r²SCAN_eV": 0.85, "of_which_the_change_from_the_perfect_film_eV": 0.78, "shift_with_the_hole_eV": {"r²SCAN": 0.39, "LAK": 0.36, "HSE06": 0.35}}], "other_atoms_within_4_Å": {"columns": "the atom (and its neighbours), its distance from the defect in Å, its initial-state shift in r²SCAN, and the change in that from the perfect film, in eV", "rows": ["Zn 64 (3 O, was 4 O) 2.56 0.75 0.88", "O 111 (Ga2Zn) 2.82 0.43 0.38", "O 112 (In2Zn) 2.85 -0.73 0.04", "O 140 (InGa2) 2.97 -0.03 0.14", "O 115 (GaZn2, was InGaZn2) 3.02 -0.35 -0.32", "Ga 29 (4 O) 3.12 -0.05 0.21", "O 105 (In2Ga) 3.25 -0.46 0.04", "Ga 33 (4 O) 3.32 -0.33 -0.10", "O 150 (InZn2) 3.36 -0.71 0.04", "O 136 (Ga2Zn, was InGa2) 3.38 0.12 0.48", "O 151 (InZn2) 3.49 0.03 0.08", "Ga 44 (4 O) 3.61 -0.30 -0.18"]}, "initial-state_shifts_in_r²SCAN_of_the_cell's_95_O": {"mean_change_from_the_perfect_film_of_the_9_within_4_Å_eV": 0.03, "greatest_eV": {"here": 1.28, "at_the_same_sites_in_the_perfect_film": 1.26}, "number_over_+0.8_eV": {"here": 2, "at_the_same_sites_in_the_perfect_film": 3}}, "mean_seconds_for_one_hole_on_16_vCPUs,_with_the_last_two_starting_from_r²SCAN's_orbitals": {"the start in PBEsol": 291, "r²SCAN": 433, "LAK": 510, "HSE06": 2657}, "run_times": ["r²SCAN ground state, with core levels and field gradients, in VASP, 2 runs (167 to 168 atoms): 542 to 594 s each on 16 vCPUs (Intel Xeon).", "single points with a core hole in r²SCAN, then LAK, then HSE06, in VASP, 3 runs (167 atoms): 3,678 to 4,198 s each on 16 vCPUs (AMD EPYC, Intel Xeon).", "LAK ground state, with core levels and field gradients, in VASP (167 atoms): 1,141 s on 16 vCPUs (AMD EPYC).", "HSE06 ground state, with core levels and field gradients, in VASP (167 atoms): 2,283 s on 16 vCPUs (Intel Xeon)."]}